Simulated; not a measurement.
{"formula": "TlTbCdCl6", "space_group": "P-31c", "property": "refractive index and optical absorption", "method": {"name": "r²SCAN+rVV10 by independent particles, moved to HSE06's gap, without excitons, local fields, phonons or spin–orbit coupling", "program": "our DFT code", "known_error": "We have no test with 4f electrons held in the core, and in our tests on 54 other crystals with direct gaps over 1.2 eV, it missed the refractive index measured below the gap by 3% on average."}, "notes": ["If p, d or f levels of Tl form a band edge, spin–orbit coupling mixes them, which can brighten a weak or forbidden transition, though not one that parity forbids, and can shrink the spread between polarisations. The 4f electrons of Tb are held in the core, so every transition from or to them is missing, and the real crystal can absorb light below these onsets.", "The onsets rest on HSE06's gap, which is too narrow in such halides, and leave out excitons, which lower a real edge and so take back part of that error. In our tests on five, that gap lay from 1.5 eV under the measured edge of absorption to 0.3 above it.", "In our tests on five halides of Tl or Pb, HSE06's gap with the coupling was 0.4 to 1.0 eV narrower than the measured one.", "The remaining notes are on the crystal's structure and ground state.", "Tb is calculated as trivalent, with its 4f electrons held in the core, so their moment and levels are left out. Its PAW file is pslibrary's, regenerated with an added f projector that was set by agreement with VASP.", "The gap in r²SCAN+rVV10 is usually too narrow, but the 4f levels that are left out, above all Pr's and Tb's, can really lie inside a wide gap, and make the real one narrower still.", "The ground state's values with spin–orbit coupling are our DFT code's without it, plus the changes that VASP finds in r²SCAN, since our DFT code can't add it with our PAW files that hold 4f electrons in the core."], "values": {"refractive_index_at_long_wavelengths": 1.81, "electronic_permittivity": 3.26, "refractive_index_at_589_nm": 1.84, "refractive_index_at_589_nm_by_polarisation": {"across c": 1.85, "along c": 1.84}, "birefringence_at_long_wavelengths": 0.008, "birefringence_at_589_nm": 0.009, "abbe_number": 30, "onset_of_direct_absorption_at_1_per_μm_eV": 5.02, "onset_above_band_gap_eV": 0.37, "onset_of_direct_absorption_at_10_per_μm_eV": 5.68, "direct_absorption_at_589_nm_per_μm": 0, "efficiency_of_an_ideal_solar_cell_0.5_μm_thick_by_direct_absorption_percent": 0.0}, "structure": {"cell": {"a": 6.886, "c": 13.295}, "sites": [["Tl", "2b", 0, 0, 0], ["Tb", "2c", "1/3", "2/3", 0.25], ["Cd", "2d", "2/3", "1/3", 0.25], ["Cl", "12i", -0.0024, 0.3754, 0.1355]], "relaxed_in": "r²SCAN+rVV10", "starting_structure": "a calculated one from the Alexandria database"}, "ground_state": {"method": "r²SCAN+rVV10", "program": "our DFT code", "energy_above_hull_meV_per_atom": 44, "magnetic_order_without_4f_moments": "none"}, "notes_on_the_results": {"notes": ["Every transition is moved up by 0.66 eV, which makes the least direct gap 4.65 eV, as in HSE06. That is also its band gap.", "The transition across r²SCAN+rVV10's least direct gap, at Γ, is weak: its Kane energy 2|p|²/m is 0.60 eV, as a mean over polarisations (0.00 across c and 1.8 along c). The first transition at that point whose mean Kane energy is 1 eV or more lies 0.97 eV higher.", "Direct absorption that is under 1 per μm, but can still matter in a thick piece, begins at the least direct gap of 4.65 eV.", "Some polarisation reaches 1 per μm at 4.69 eV, and at 5.09 eV all of them do, a spread of 0.39 eV. By axis, it is first reached at 5.09 eV across c and 4.69 eV along c.", "Up to 12 eV, the mean ε₂, smoothed by 0.1 eV, has peaks of 0.45 at 5.3 eV, 5.2 at 6.8 eV, 4.0 at 7.8 eV and 4.5 at 9.7 eV."]}, "run_times": {"this_property": ["Our DFT code, HSE06 single point with band energies (18 atoms, 12 k-points, bands at 4 k-points): 3.3 min on 16 vCPUs (Intel Xeon).", "Our DFT code, r²SCAN+rVV10 single point with independent-particle optics (18 atoms, 48 k-points, 192 bands, k·p interpolation between the k-points): 97 s on 4 vCPUs (Intel Xeon).", "Our DFT code, r²SCAN+rVV10 single point with independent-particle optics (18 atoms, 48 k-points, 1 k-point for the optics, 56 empty bands): 51 s on 4 vCPUs (Intel Xeon).", "Together these used 63 vCPU-minutes."]}}